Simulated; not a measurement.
{"series": "β-Hydride elimination from OEt in M(OEt)2, in the gas", "what_changes": "the central atom, M", "about": "These values are gathered from the members' own records, and the series may have further members that aren't given here. A pair of members is compared in the methods that have both. The methods disagree on it if two put it in opposite orders, each by more than any stated margin, and it's otherwise too close to tell if one is within that margin. Signs are counted likewise. A percentage is null where the mean size is within the margin. Agreement between methods doesn't show that they're right.", "quantities": [{"quantity": "the reaction's enthalpy at 298 K, in kJ/mol", "methods_and_checks": ["Single points, in Gaussian bases, on PBE0-D3(BJ) structures, with shared vibrational and spin–orbit terms. CCSD(T) is in a triple-zeta basis, with MP2's correction to quadruple zeta. A member may never have been made. The check that follows covers only the members that are marked as within it. On 16 measured enthalpies of reductive elimination (of H2, CH4, SiH4 or a halogen, mostly from groups 13 and 14), ωB97M-V is off by a mean of 11 kJ/mol (3.7%), and passes the marks that were set beforehand."], "members": [{"member": "Be(OEt)2", "ωB97M-V": 194.7, "PBE0-D3(BJ)": 203.9, "r²SCAN-D4": 201.0, "ωB97M(2)": 192.3, "CCSD(T)": 200.6}, {"member": "Mg(OEt)2", "ωB97M-V": 162.5, "PBE0-D3(BJ)": 170.1, "r²SCAN-D4": 170.9, "ωB97M(2)": 162.7, "CCSD(T)": 174.1}, {"member": "Ca(OEt)2", "ωB97M-V": 217.5, "PBE0-D3(BJ)": 229.2, "r²SCAN-D4": 230.8, "ωB97M(2)": 223.0, "CCSD(T)": 227.2}, {"member": "Sr(OEt)2", "ωB97M-V": 216.3, "PBE0-D3(BJ)": 226.3, "r²SCAN-D4": 226.4, "ωB97M(2)": 222.5, "CCSD(T)": 226.8}, {"member": "Ba(OEt)2", "ωB97M-V": 225.3, "PBE0-D3(BJ)": 233.5, "r²SCAN-D4": 232.3, "ωB97M(2)": 230.2, "CCSD(T)": 229.4}, {"member": "Zn(OEt)2", "ωB97M-V": 75.3, "PBE0-D3(BJ)": 85.1, "r²SCAN-D4": 82.5, "ωB97M(2)": 80.5, "CCSD(T)": 87.0}, {"member": "Cd(OEt)2", "ωB97M-V": 44.7, "PBE0-D3(BJ)": 53.2, "r²SCAN-D4": 53.3, "ωB97M(2)": 48.8, "CCSD(T)": 50.6}, {"member": "Ge(OEt)2", "ωB97M-V": 168.3, "PBE0-D3(BJ)": 172.3, "r²SCAN-D4": 174.8, "ωB97M(2)": 172.3, "CCSD(T)": 170.1}, {"member": "Sn(OEt)2", "ωB97M-V": 149.2, "PBE0-D3(BJ)": 153.9, "r²SCAN-D4": 157.5, "ωB97M(2)": 154.6, "CCSD(T)": 152.9}, {"member": "Pb(OEt)2", "ωB97M-V": 120.8, "PBE0-D3(BJ)": 127.5, "r²SCAN-D4": 131.3, "ωB97M(2)": 129.1, "CCSD(T)": 127.0}, {"member": "S(OEt)2", "ωB97M-V": 17.6, "PBE0-D3(BJ)": 22.5, "r²SCAN-D4": 21.1, "ωB97M(2)": 17.9, "CCSD(T)": 15.0}, {"member": "Se(OEt)2", "ωB97M-V": 17.1, "PBE0-D3(BJ)": 22.3, "r²SCAN-D4": 22.0, "ωB97M(2)": 21.4, "CCSD(T)": 15.7}, {"member": "Te(OEt)2", "ωB97M-V": 46.9, "PBE0-D3(BJ)": 51.4, "r²SCAN-D4": 51.1, "ωB97M(2)": 50.3, "CCSD(T)": 47.0}], "agreement": {"margin": 4.0, "all methods": {"on_each_member's_sign": {"agree": 13, "disagree": 0}, "on_each_pair's_order": {"agree": 72, "disagree": 0, "too_close_to_tell": 6}}, "PBE0-D3(BJ) against ωB97M-V": {"on_each_member's_sign": {"agree": 13, "disagree": 0}, "on_each_pair's_order": {"agree": 74, "disagree": 0, "too_close_to_tell": 4}, "mean_difference": 7.31, "mean_absolute_difference_as_percent_of_the_mean_size": 5.7, "mean_absolute_difference_in_changes_between_members_as_percent_of_their_mean_size": 3.2}, "r²SCAN-D4 against ωB97M-V": {"on_each_member's_sign": {"agree": 13, "disagree": 0}, "on_each_pair's_order": {"agree": 73, "disagree": 0, "too_close_to_tell": 5}, "mean_difference": 7.6, "mean_absolute_difference_as_percent_of_the_mean_size": 6.0, "mean_absolute_difference_in_changes_between_members_as_percent_of_their_mean_size": 3.4}, "ωB97M(2) against ωB97M-V": {"on_each_member's_sign": {"agree": 13, "disagree": 0}, "on_each_pair's_order": {"agree": 75, "disagree": 0, "too_close_to_tell": 3}, "mean_difference": 3.8, "mean_absolute_difference_as_percent_of_the_mean_size": 3.3, "mean_absolute_difference_in_changes_between_members_as_percent_of_their_mean_size": 3.4}, "CCSD(T) against ωB97M-V": {"on_each_member's_sign": {"agree": 13, "disagree": 0}, "on_each_pair's_order": {"agree": 72, "disagree": 0, "too_close_to_tell": 6}, "mean_difference": 5.17, "mean_absolute_difference_as_percent_of_the_mean_size": 4.5, "mean_absolute_difference_in_changes_between_members_as_percent_of_their_mean_size": 6.2}}}, {"quantity": "the saddle point's enthalpy over the separate reactants at 298 K, in kJ/mol", "methods_and_checks": ["Single points, in Gaussian bases, on PBE0-D3(BJ) structures, with shared vibrational and spin–orbit terms. CCSD(T) is in a triple-zeta basis, with MP2's correction to quadruple zeta. A member may never have been made. The check that follows covers only the members that are marked as within it. A check on 9 measured activation energies (of β-hydride elimination from alkyls of B, Al and Ga, and of the decay of SiH4, Si2H6 and GeH4) missed its marks, as only 5 gave a saddle in PBE0. With ωB97M-V added for such saddles, 9 of the same cases give one, and ωB97M-V is off by a mean of 10 kJ/mol (6.3%), and most on Si2H6, whose saddle lies under its products. Its changes between like molecules are 83% off, and too few are clear for a verdict."], "members": [{"member": "Be(OEt)2", "note": "In enthalpy the saddle lies below the separate products, so parting those takes more than this barrier.", "ωB97M-V": 181.7, "PBE0-D3(BJ)": 183.6, "r²SCAN-D4": 175.1, "ωB97M(2)": 182.4, "CCSD(T)": 190.0}, {"member": "Mg(OEt)2", "note": "In enthalpy the saddle lies below the separate products, so parting those takes more than this barrier.", "ωB97M-V": 128.6, "PBE0-D3(BJ)": 129.4, "r²SCAN-D4": 121.8, "ωB97M(2)": 131.5, "CCSD(T)": 138.8}, {"member": "Ca(OEt)2", "note": "In enthalpy the saddle lies below the separate products, so parting those takes more than this barrier.", "ωB97M-V": 140.5, "PBE0-D3(BJ)": 152.3, "r²SCAN-D4": 151.1, "ωB97M(2)": 146.5, "CCSD(T)": 148.6}, {"member": "Zn(OEt)2", "ωB97M-V": 142.7, "PBE0-D3(BJ)": 139.9, "r²SCAN-D4": 131.2, "ωB97M(2)": 146.1, "CCSD(T)": 142.3}, {"member": "Cd(OEt)2", "ωB97M-V": 135.0, "PBE0-D3(BJ)": 133.5, "r²SCAN-D4": 127.2, "ωB97M(2)": 139.1, "CCSD(T)": 140.4}, {"member": "Ge(OEt)2", "note": "PBE0-D3(BJ) gave no saddle here that could be followed down to both sides, so for this barrier the structures and vibrations of the saddle and the reactants are ωB97M-V's. In enthalpy the saddle lies below the separate products, so parting those takes more than this barrier.", "ωB97M-V": 145.6, "PBE0-D3(BJ)": 136.2, "r²SCAN-D4": 129.5, "ωB97M(2)": 150.5, "CCSD(T)": 149.6}, {"member": "Sn(OEt)2", "note": "In enthalpy the saddle lies below the separate products, so parting those takes more than this barrier.", "ωB97M-V": 123.6, "PBE0-D3(BJ)": 119.5, "r²SCAN-D4": 112.9, "ωB97M(2)": 129.6, "CCSD(T)": 129.0}, {"member": "Pb(OEt)2", "note": "In enthalpy the saddle lies below the separate products, so parting those takes more than this barrier.", "ωB97M-V": 103.6, "PBE0-D3(BJ)": 101.7, "r²SCAN-D4": 98.6, "ωB97M(2)": 111.8, "CCSD(T)": 109.8}, {"member": "S(OEt)2", "ωB97M-V": 228.3, "PBE0-D3(BJ)": 202.6, "r²SCAN-D4": 181.8, "ωB97M(2)": 220.7, "CCSD(T)": 216.5}, {"member": "Se(OEt)2", "ωB97M-V": 197.0, "PBE0-D3(BJ)": 170.6, "r²SCAN-D4": 153.5, "ωB97M(2)": 191.7, "CCSD(T)": 185.4}, {"member": "Te(OEt)2", "ωB97M-V": 187.9, "PBE0-D3(BJ)": 171.7, "r²SCAN-D4": 165.1, "ωB97M(2)": 188.6, "CCSD(T)": 187.4}], "agreement": {"margin": 4.0, "all methods": {"on_each_member's_sign": {"agree": 11, "disagree": 0}, "on_each_pair's_order": {"agree": 43, "disagree": 4, "too_close_to_tell": 8}}, "PBE0-D3(BJ) against ωB97M-V": {"on_each_member's_sign": {"agree": 11, "disagree": 0}, "on_each_pair's_order": {"agree": 48, "disagree": 3, "too_close_to_tell": 4}, "mean_difference": -6.68, "mean_absolute_difference_as_percent_of_the_mean_size": 6.0, "mean_absolute_difference_in_changes_between_members_as_percent_of_their_mean_size": 31.0}, "r²SCAN-D4 against ωB97M-V": {"on_each_member's_sign": {"agree": 11, "disagree": 0}, "on_each_pair's_order": {"agree": 46, "disagree": 4, "too_close_to_tell": 5}, "mean_difference": -15.2, "mean_absolute_difference_as_percent_of_the_mean_size": 11.0, "mean_absolute_difference_in_changes_between_members_as_percent_of_their_mean_size": 42.8}, "ωB97M(2) against ωB97M-V": {"on_each_member's_sign": {"agree": 11, "disagree": 0}, "on_each_pair's_order": {"agree": 50, "disagree": 0, "too_close_to_tell": 5}, "mean_difference": 2.18, "mean_absolute_difference_as_percent_of_the_mean_size": 2.9, "mean_absolute_difference_in_changes_between_members_as_percent_of_their_mean_size": 12.5}, "CCSD(T) against ωB97M-V": {"on_each_member's_sign": {"agree": 11, "disagree": 0}, "on_each_pair's_order": {"agree": 46, "disagree": 1, "too_close_to_tell": 8}, "mean_difference": 2.12, "mean_absolute_difference_as_percent_of_the_mean_size": 4.2, "mean_absolute_difference_in_changes_between_members_as_percent_of_their_mean_size": 19.3}}}]}